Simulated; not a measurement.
{"formula": "Sc2O2Se", "space_group": "P6_3/mmc", "property": "electronic permittivity and Born charges", "method": {"name": "HSE06 perturbation theory, with the ions held, on the structure from r²SCAN", "program": "dft", "known_error": "In our tests of HSE06 on 19 crystals without moments, the electronic permittivity was typically 2% from the measured one, and at worst 35% too low."}, "notes": ["The indices and the reflectance, at normal incidence, hold well below the gap and above the vibrations, and the polarisability is by Clausius and Mossotti's relation.", "Tensors have x along a and y in the plane of a and b, and a Born tensor is that of the atom at its site's listed position, with a row for each direction of the field.", "The structure's stability wasn't tested in HSE06.", "The remaining notes are on the crystal's structure and ground state.", "The gap in r²SCAN is typically 20 to 30% too narrow, by our tests."], "caution": "Some of these results are doubtful; see the notes after them.", "structure": {"cell": {"a": 3.581, "c": 12.879}, "sites": [["Sc", "4f", "1/3", "2/3", 0.1022], ["O", "4f", "1/3", "2/3", 0.5633], ["Se", "2b", 0, 0, 0.25]], "relaxed_in": "r²SCAN", "starting_structure": "a calculated one, made by putting other elements into a structure from the Materials Project or the Crystallography Open Database and relaxing it with the learned potential PET-OMat"}, "values": {"electronic_permittivity": 5.91, "refractive_index": 2.43, "principal_refractive_indices": [2.432, 2.432, 2.432], "birefringence": 0.0, "reflectance_below_the_gap": 0.174, "electronic_polarisability_Å3_per_formula_unit": 10.6, "electronic_permittivity_tensor": [[5.91, 0, 0], [0, 5.91, 0], [0, 0, 5.92]], "born_charges_e": [{"site": "Sc", "mean": 3.83, "tensor": [[3.61, 0, 0], [0, 3.61, 0], [0, 0, 4.28]]}, {"site": "O", "mean": -2.8, "tensor": [[-2.66, 0, 0], [0, -2.66, 0], [0, 0, -3.07]]}, {"site": "Se", "mean": -2.07, "tensor": [[-1.89, 0, 0], [0, -1.89, 0], [0, 0, -2.42]]}]}, "ground_state": {"method": "r²SCAN", "program": "dft", "energy_above_hull_meV_per_atom": 0, "magnetic_order": "none"}, "notes_on_the_results": {"notes": ["Where the gap without exact exchange is narrow or closed, as it is here, HSE06's electronic permittivity can be far off."]}, "run_times": {"this_property": ["HSE06 single point (10 atoms, 50 k-points): 10 s on 16 vCPUs (AMD EPYC).", "HSE06 DFPT permittivity and Born charges with their ground state (10 atoms, 50 k-points, 128-point k-mesh for the field's response in a reduced basis, 200-point k-mesh for the sum of the electric susceptibility, 16-point k-mesh for the exact exchange in that response): 14 min on 16 vCPUs (AMD EPYC).", "Together these used 3.9 vCPU-hours."]}}